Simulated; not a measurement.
{"formula": "Rb2P2S6", "space_group": "Immm", "property": "Bader charges", "method": {"name": "r²SCAN+rVV10, with Bader's analysis of the density", "program": "our DFT code", "known_error": "In our tests on over 100 crystals, our DFT code's and VASP's mean charges of an element differed by 0.01 e in the median, and by about 0.3 e at most, in perchlorates, where our DFT code's match a calculation with all the electrons."}, "notes": ["Sites are numbered by element in the order of the structure's list, and are given only where an element's atoms differ by 0.05 e or more.", "A Bader charge is not an oxidation state: in a salt it's usually smaller, and in an alloy it also counts how the atoms share the space.", "Our own script averages the atoms' charges, and gives any maximum of the density on a bond between two like atoms of a non-metal or metalloid to those atoms.", "The remaining notes are on the crystal's structure and ground state.", "The gap in r²SCAN+rVV10 is typically 20 to 30% too narrow, by our tests."], "structure": {"cell": {"a": 6.932, "b": 8.335, "c": 9.225}, "sites": [["Rb", "4g", 0, 0.2632, 0], ["P", "4i", 0, 0, 0.34], ["S", "4h", 0, 0.1876, 0.5], ["S", "8m", 0.2445, 0, 0.2304]], "relaxed_in": "r²SCAN+rVV10", "starting_structure": "a calculated one from the Materials Project"}, "values": {"mean_charges_e": {"Rb": 0.84, "P": 1.74, "S": -0.86}, "charges_of_unlike_sites_e": {"S1": -0.64, "S2": -0.97}, "mean_basin_volumes_Å3": {"Rb": 27.2, "P": 10.2, "S": 31.8}}, "ground_state": {"method": "r²SCAN+rVV10", "program": "our DFT code", "energy_above_hull_meV_per_atom": 0, "magnetic_order": "none"}, "run_times": {"this_property": ["Our DFT code, r²SCAN+rVV10 single point with Bader charges (10 atoms, 144 k-points): 16 s on 4 vCPUs (AMD EPYC)."]}}